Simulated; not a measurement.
{"formula": "Ca3Ir2In3", "space_group": "Pnma", "property": "orbital make-up of the electronic states", "method": {"name": "r²SCAN, with Löwdin's projections of the states", "program": "our DFT code", "known_error": "In our tests on 61 crystals, our DFT code and VASP agreed within 0.05 eV on a centre and 1 point on a share nine times in ten, but another choice of orbitals often changes a share by 10 to 60% of itself, and typically moves a centre by 0.1 eV, or by 0.3 for an early metal's d and 0.7 for a metal's p."}, "notes": ["Our DFT code projects the states on free atoms' orbitals, made orthogonal by Löwdin's method, and our own script averages over energy, so counts and shares are approximate.", "A shell's centre is the mean energy of the middle 80% of its filled states, over all its element's atoms, and its marks are the means around their 10% and 90% points. Its count includes its share of the bonds, so a formally empty shell has one too.", "Energies are from the Fermi level, and states are counted down to −12 eV, or −17 for In 5s and In 5p. A shell may have gaps between its marks, so its centre is a mean and needn't be a level. Weight in a distant band can pull a mark far out, and the centre too.", "Densities of states are of both spins, and are converged to about 5%, except beside narrow peaks and in dips. Those at the Fermi level are averaged over about 0.1 eV, so beside a steep edge they take in its tail.", "The rest of the states lies in shells that aren't named, such as most elements' outer s, or in no orbital, as between the atoms. Most metals' empty p shells aren't projected on, so their neighbours' counts and shares take in part of that weight.", "The empty d shell of Ca is projected on for the shares, and not for the counts.", "The d shell of Ca is wide enough to take in part of the neighbours' states, so its weight at the Fermi level can be too high.", "These states are calculated without spin–orbit coupling, which would split In 5p and Ir 5d."], "structure": {"cell": {"a": 8.203, "b": 16.149, "c": 5.951}, "sites": [["Ca", "4c", 0.1799, 0.25, 0.1329], ["Ca", "8d", 0.0387, 0.1103, 0.5947], ["Ir", "8d", 0.1237, 0.6084, 0.886], ["In", "4c", 0.3365, 0.25, 0.6121], ["In", "8d", 0.1706, 0.0372, 0.1015]], "relaxed_in": "r²SCAN", "starting_structure": "a calculated one from the Alexandria database"}, "values": {"filled_shells": {"Ir 5d": {"electrons_per_atom": 8.4, "centre_eV": -2.18, "lower_mark_eV": -3.4, "upper_mark_eV": -1.2}, "In 5s": {"electrons_per_atom": 1.4, "centre_eV": -5.75, "lower_mark_eV": -7.7, "upper_mark_eV": -2.0}, "In 5p": {"electrons_per_atom": 2.5, "centre_eV": -2.43, "lower_mark_eV": -5.2, "upper_mark_eV": -0.4}}, "states_at_the_fermi_level_per_eV_per_atom": 0.5, "mean_states_per_eV_per_atom_in_ranges_from_the_fermi_level": {"−1.5 to 0 eV": 0.51, "−0.3 to 0 eV": 0.36, "0 to 0.3 eV": 0.54, "0 to 1.5 eV": 0.58}, "shares_at_the_fermi_level_percent": {"In 5p": 41, "Ir 5d": 25, "Ca 3d": 21, "In 5s": 3, "the rest": 11}, "states_at_the_fermi_level_per_eV_per_atom_of_its_element": {"Ca 3d": 0.28, "Ir 5d": 0.49, "In 5s": 0.039, "In 5p": 0.55}}, "ground_state": {"method": "r²SCAN", "program": "our DFT code", "energy_above_hull_meV_per_atom": 35, "magnetic_order": "none"}, "notes_on_the_results": {"notes": ["Within 1.5 eV of the Fermi level the density of states, per eV and atom and averaged over about 0.1 eV, is highest (0.72) at the lower end of that range. Within 1.5 eV of the Fermi level it is lowest (0.33) at −0.20 eV."]}, "run_times": {"this_property": ["Our DFT code, r²SCAN single point with density of states, 2 runs (32 atoms, 90 k-points, 352-point k-mesh for the density of states): 3.9 to 4.8 min each on 16 vCPUs (Intel Xeon).", "Of these, the runs added for the analysis of the shells (methods run: r²SCAN) used 77 vCPU-minutes.", "Of these, the runs added for the analysis of the Fermi level (methods run: r²SCAN) used 63 vCPU-minutes.", "A calculation may also rest on runs that weren't added for it."]}}